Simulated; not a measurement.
{"formula": "SnSbSe", "space_group": "R-3m", "property": "band gap", "method": {"name": "HSE06, without phonons or spin–orbit coupling, but for the values that name the coupling", "program": "dft", "known_error": "In our tests on 27 semiconductors to which it gave under 1 eV, HSE06 missed the measured gap by 0.2 eV on average."}, "notes": ["The change that spin–orbit coupling makes to the gap is from HSE06 made self-consistent with it.", "The gap with the coupling is the one to compare with measurement.", "In our tests on 16 gaps under 4 eV, HSE06 with the coupling was 0.2 eV narrower than measured on average, and it can be 1 eV narrower in an ionic crystal.", "Coordinates of k are in the reciprocal axes of the conventional cell.", "The remaining notes are on the crystal's structure and ground state.", "The ground state's two gaps alone don't show whether spin–orbit coupling has inverted the bands."], "caution": "Some of these results are doubtful; see the notes after them.", "structure": {"cell": {"a": 4.16, "c": 35.794}, "sites": [["Sn", "6c", 0, 0, 0.0863], ["Sb", "6c", 0, 0, 0.3555], ["Se", "6c", 0, 0, 0.2092]], "relaxed_in": "r²SCAN+rVV10", "starting_structure": "a calculated one from the Alexandria database"}, "values": {"band_gap_eV": 0.22, "gap_type": "direct", "valence_top_at": "zone-boundary point k = (0, 0, 1.5)", "conduction_bottom_at": "zone-boundary point k = (0, 0, 1.5)", "least_direct_gap_eV": 0.22, "band_gap_with_spin_orbit_eV": 0.1, "least_direct_gap_with_spin_orbit_eV": 0.1}, "ground_state": {"method": "r²SCAN+rVV10", "program": "dft", "energy_above_hull_meV_per_atom": 57, "band_gap_eV": 0.15, "band_gap_with_spin_orbit_eV": 0.08, "magnetic_order": "none"}, "notes_on_the_results": {"notes": ["In so narrow a gap the coupling may have inverted the bands, which this calculation doesn't check."]}, "run_times": {"this_property": ["HSE06 single point with band energies, 3 runs (6 atoms, 100 k-points): from 27 s (bands at 3 k-points) to 36 s (bands at 4 k-points) on 16 vCPUs (AMD EPYC), summing to 97 s.", "HSE06+SOC single point with band energies, 3 runs (6 atoms, 100 k-points): from 3.5 min to 3.9 min (both of those: bands at 3 k-points) on 16 vCPUs (AMD EPYC), summing to 11 min.", "Together these used 3.4 vCPU-hours."]}}